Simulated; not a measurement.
{"formula": "CuMoO4", "space_group": "P-1", "property": "electric field gradients and quadrupole couplings", "method": {"name": "r²SCAN+U (U = 3 eV on Cu and 2.7 eV on Mo)", "program": "dft", "known_error": "In our tests on 74 crystals, none a known magnet or with a U, 83 quadrupole couplings lay typically 10% from the measured ones, but small ones can be far off, and in four salts with nearly degenerate d orbitals Fe's Mössbauer splittings were mostly 1.6 to 3 times too large."}, "notes": ["The gradients are for atoms at rest. Vzz is the tensor's principal value of largest size. A coupling is the size of eQVzz/h, for the isotope's tabulated quadrupole moment Q (Stone, IAEA, INDC(NDS)-0833, 2021). A site's number counts its element's sites in the structure's order.", "The gradients are those of the magnetic state, whose order, uneven filling of the orbitals or slight distortion can give a site a gradient or an asymmetry that the structure's symmetry forbids. Where it makes a site's atoms differ, the largest is given. An NQR line leaves out the hyperfine field of that order, which would split it.", "The remaining notes are on the crystal's structure and ground state.", "A crystal with this formula and space group has been made, but this one began from another, predicted structure, and needn't have the same arrangement of atoms.", "In our tests on ten oxides and oxychlorides of divalent Cu, the gap in r²SCAN with a U missed measured ones by 0.4 eV on average, and was from 1.0 too narrow to 0.4 too wide.", "r²SCAN+U can choose the wrong magnetic order, or give one to a crystal that really has none."], "caution": "Some of these results are doubtful; see the notes after them.", "structure": {"cell": {"a": 5.154, "b": 5.308, "c": 5.804, "alpha": 113.42, "beta": 92.65, "gamma": 95.43}, "sites": [["Cu", "2i", 0.2398, 0.0426, 0.1491], ["Mo", "2i", 0.2425, 0.4445, 0.7951], ["O", "2i", 0.0734, 0.7341, 0.2161], ["O", "2i", 0.1557, 0.7675, 0.7982], ["O", "2i", 0.3459, 0.2618, 0.5016], ["O", "2i", 0.4044, 0.3032, 0.0252]], "relaxed_in": "r²SCAN+U (U = 3 eV on Cu and 2.7 eV on Mo)", "starting_structure": "a calculated one from the Open Quantum Materials Database"}, "values": {"sites": {"Cu": {"Vzz_1e21_V_per_m2": -15.8, "asymmetry": 0.06, "Vzz_axis": "at 86° to its shortest bond (to O)", "isotope": "63Cu", "quadrupole_coupling_size_MHz": 83.9, "highest_NQR_line_MHz": 42.0}, "Mo": {"Vzz_1e21_V_per_m2": 10.8, "asymmetry": 0.87, "isotope": "95Mo", "quadrupole_coupling_size_MHz": 5.76, "highest_NQR_line_MHz": 1.56}, "O1": {"Vzz_1e21_V_per_m2": 3.16, "asymmetry": 0.61, "isotope": "17O", "quadrupole_coupling_size_MHz": 1.95, "highest_NQR_line_MHz": 0.551}, "O2": {"Vzz_1e21_V_per_m2": -3.77, "asymmetry": 0.64, "isotope": "17O", "quadrupole_coupling_size_MHz": 2.33, "highest_NQR_line_MHz": 0.656}, "O3": {"Vzz_1e21_V_per_m2": 4.06, "asymmetry": 0.67, "isotope": "17O", "quadrupole_coupling_size_MHz": 2.51, "highest_NQR_line_MHz": 0.703}, "O4": {"Vzz_1e21_V_per_m2": -6.14, "asymmetry": 0.53, "isotope": "17O", "quadrupole_coupling_size_MHz": 3.8, "highest_NQR_line_MHz": 1.09}}}, "ground_state": {"method": "r²SCAN+U", "program": "dft", "energy_above_hull_meV_per_atom": 32, "magnetic_order": "antiferromagnetic"}, "notes_on_the_results": {"notes": ["By Löwdin's projections, Cu's d orbitals hold 9.24 electrons, and dxy + dx²−y² − (dxz + dyz)/2 − dz² is −0.66, with z along the axis of Vzz. These counts move charge from anions to cations, so they compare only between sites with like neighbours, and to about 0.03 electron. A positive imbalance makes Vzz more positive, but uneven p orbitals, which aren't counted, often outweigh it.", "Where the asymmetry is near 1, Vzz's sign and axis say little.", "The remaining notes are on the crystal's structure and ground state.", "The crystal lies 32 meV per atom above another structure of this formula, a measured one (COD 1535336) in space group P-1 too but with its atoms arranged differently.", "The electrons with a U may settle in several states, and this is the lowest that a search found in this cell."]}, "run_times": {"this_property": ["r²SCAN+U single point with electric field gradients (24 atoms, 144 k-points, spin-polarised): 55 s on 16 vCPUs (AMD EPYC).", "r²SCAN+U single point (24 atoms, 144 k-points, spin-polarised): 69 s on 16 vCPUs (AMD EPYC).", "Together these used 33 vCPU-minutes."]}}